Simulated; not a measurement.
{"formula": "VO(PO4)", "space_group": "Cc", "property": "effective masses", "method": {"name": "r²SCAN without spin–orbit coupling or phonons, as the bare bands' conductivity masses, averaged over each edge's carriers at 300 K", "program": "The DFT code and BoltzTraP2 26.3.1", "known_error": "In our tests against HSE06 with spin–orbit coupling, r²SCAN's mean masses were 8% off for the electrons of 12 semiconductors and 13% off for the holes of nine, which were mostly too light."}, "notes": ["A carrier's mass is the harmonic mean over directions.", "The distance to the next band is the least at one k-point, among the states within 0.1 eV of the edge.", "Coordinates of k are in the reciprocal axes of the conventional cell.", "The remaining notes are on the crystal's structure and ground state.", "In our tests on thirteen oxides of pentavalent V, the gap in r²SCAN was from 13% narrower than the measured one to 30% wider, and more often wider."], "structure": {"cell": {"a": 7.241, "b": 6.946, "c": 7.253, "beta": 116.2}, "sites": [["V", "4a", 0, 0.2308, 0], ["P", "4a", 0.2084, 0.3753, 0.7094], ["O", "4a", 0.0482, 0.4936, 0.0433], ["O", "4a", 0.0989, 0.2445, 0.7983], ["O", "4a", 0.1932, 0.1548, 0.1932], ["O", "4a", 0.3059, 0.2461, 0.6056], ["O", "4a", 0.3739, 0.4956, 0.8789]], "relaxed_in": "r²SCAN", "starting_structure": "a calculated one from the Materials Project"}, "values": {"electron_mass_mₑ": 2.7, "electron_masses_by_direction_mₑ": {"along b": 1.8, "at 8° from a": 2.4, "at 8° from the normal to the ab plane": 7.5}, "electron_density_of_states_mass_mₑ": 2.9, "effective_density_of_conduction_states_at_300_K_per_cm3": 1.2e+20, "conduction_bottom_at": "Γ", "distance_to_the_next_conduction_band_eV": 0.08, "hole_mass_mₑ": 3.0, "hole_masses_by_direction_mₑ": {"at 8° from a": 2.2, "along b": 2.7, "at 8° from the normal to the ab plane": 5.5}, "hole_density_of_states_mass_mₑ": 5.8, "effective_density_of_valence_states_at_300_K_per_cm3": 3.5e+20, "valence_top_at": "zone-boundary point k = (0.5, 0.5, −0.5)", "distance_to_the_next_valence_band_eV": 0.17}, "ground_state": {"method": "r²SCAN", "program": "dft", "energy_above_hull_meV_per_atom": 0, "magnetic_order": "none"}, "run_times": {"this_property": ["r²SCAN single point with band energies, 4 runs (14 atoms, 75 k-points): from 9 s (bands at 106 k-points) to 19 s (bands at 320 k-points) on 16 vCPUs (AMD EPYC), summing to 62 s.", "r²SCAN single point with band energies (14 atoms, 75 k-points, bands at 56 k-points): 21 s on 4 vCPUs (AMD EPYC).", "BoltzTraP2, band interpolation and Boltzmann transport (14 atoms, 6 bands, 424 irreducible k-points): 8 s on 4 vCPUs (Intel Xeon).", "Together these used 18 vCPU-minutes."]}}